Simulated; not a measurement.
{"formula": "Cs2Al2O(AsO4)2", "space_group": "P-1", "property": "phonon spectrum", "method": {"name": "harmonic phonons by finite displacements in r²SCAN", "program": "The DFT code for the forces and phonopy 4.13 for the interpolation, with our own scripts for the force constants and sums", "known_error": "In our tests of r²SCAN on insulators without moments, the highest optical frequency at Γ, without any longitudinal shift, was typically 1.3% from the measured one (91 crystals) and the entropy at 298 K 1.2% (62), with nine in ten within about 6 and 4%, but one soft polar mode was 30% too low."}, "notes": ["The force constants are from frozen waves at 8 distinct wavevectors, on a superlattice that is at least 10 Å across.", "The LO–TO splitting is from Born charges and ε∞ found by perturbation theory with r²SCAN.", "The optical frequencies at Γ are without the shift of the longitudinal modes.", "The sums over the modes are given whether or not the crystal survives to each temperature, and leave out anharmonicity and thermal expansion.", "An instability between the calculated wavevectors could be missed, as could a weak one to a uniform strain.", "The Debye temperature is that of a Debye spectrum with the same mean frequency, and can lie far from the usual one, which rests on the sound waves.", "The dispersion's lines are in the reciprocal axes of the conventional cell, and run from Γ up to the wave that doubles the primitive cell. A point with * is interpolated, which is least sure for the lowest branches, and can make a real mode imaginary. At ζ = 0 the longitudinal modes have their shift for that direction.", "Wavevectors q are in the reciprocal axes of the conventional cell.", "The remaining notes are on the crystal's structure and ground state.", "The gap in r²SCAN is typically 20 to 30% too narrow, by our tests."], "structure": {"cell": {"a": 5.028, "b": 7.25, "c": 8.212, "alpha": 95.26, "beta": 107.07, "gamma": 108.25}, "sites": [["Cs", "2i", 0.2141, 0.801, 0.6538], ["Al", "2i", 0.1659, 0.2329, 0.9751], ["As", "2i", 0.375, 0.6481, 0.2253], ["O", "1a", 0, 0, 0], ["O", "2i", 0.0431, 0.6805, 0.1926], ["O", "2i", 0.2887, 0.3984, 0.1777], ["O", "2i", 0.4017, 0.2492, 0.5745], ["O", "2i", 0.5075, 0.7516, 0.0736]], "relaxed_in": "r²SCAN", "starting_structure": "a calculated one from the Materials Cloud three-dimensional crystals database, as copied in the data set Massive Atomic Diversity"}, "values": {"has_imaginary_modes": false, "highest_frequency_cm-1": 1078, "optical_frequencies_at_gamma_cm-1": [43, 53, 57, 63, 66, 73, 90, 103, 114, 120, 131, 169, 180, 208, 229, 255, 259, 290, 298, 317, 318, 340, 353, 370, 386, 410, 455, 478, 556, 587, 600, 613, 635, 845, 849, 851, 884, 912, 920, 928, 939, 1050], "highest_longitudinal_frequency_at_gamma_cm-1": 1077, "frequencies_at_zone_boundary_cm-1": {"q = (1/2, 1/2, 1/2)": [23, 43, 49, 54, 63, 63, 66, 76, 90, 95, 113, 126, 136, 156, 161, 179, 191, 239, 249, 271, 284, 300, 302, 320, 331, 351, 355, 380, 397, 458, 516, 563, 591, 605, 622, 665, 844, 848, 889, 908, 920, 927, 927, 934, 1050], "q = (0, 1/2, 0)": [26, 33, 36, 43, 46, 52, 69, 80, 81, 85, 91, 112, 130, 153, 171, 179, 185, 218, 251, 268, 291, 297, 319, 322, 341, 374, 377, 407, 433, 443, 460, 549, 596, 602, 609, 637, 845, 850, 851, 911, 922, 924, 924, 952, 1077], "q = (0, 0, 1/2)": [31, 45, 47, 51, 52, 58, 60, 64, 68, 92, 101, 114, 120, 130, 167, 177, 209, 237, 248, 260, 288, 297, 318, 319, 346, 352, 379, 386, 410, 455, 479, 562, 588, 600, 636, 636, 845, 850, 851, 883, 920, 923, 958, 958, 1051], "q = (1/2, 1/2, 0)": [32, 42, 44, 50, 56, 64, 70, 75, 90, 99, 114, 129, 138, 153, 155, 179, 193, 238, 242, 273, 284, 295, 314, 328, 331, 351, 352, 372, 398, 458, 515, 563, 588, 607, 626, 663, 844, 849, 887, 914, 916, 926, 929, 931, 1050], "q = (1/2, 0, 0)": [32, 40, 44, 55, 58, 60, 65, 72, 90, 92, 95, 128, 130, 155, 174, 205, 209, 227, 251, 261, 280, 280, 306, 314, 344, 349, 362, 384, 397, 474, 510, 564, 581, 614, 627, 647, 844, 848, 890, 901, 919, 927, 931, 935, 1053], "q = (0, 1/2, 1/2)": [33, 48, 49, 52, 55, 56, 67, 72, 79, 80, 85, 114, 134, 151, 165, 180, 187, 216, 254, 267, 290, 295, 319, 323, 340, 367, 374, 405, 432, 439, 459, 552, 592, 610, 612, 643, 846, 850, 851, 908, 911, 925, 937, 953, 1071], "q = (1/2, 0, 1/2)": [40, 44, 47, 52, 60, 65, 66, 68, 88, 93, 97, 130, 131, 147, 171, 212, 213, 222, 251, 260, 278, 283, 310, 310, 338, 346, 367, 383, 398, 475, 511, 565, 579, 614, 628, 646, 844, 848, 892, 910, 915, 927, 930, 930, 1053]}, "dispersion_cm-1": {"(ζ, 0, 0)": {"ζ = 0": [0, 0, 0, 43, 53, 57, 63, 66, 86, 90, 103, 115, 120, 131, 169, 180, 211, 229, 255, 261, 290, 300, 317, 321, 341, 353, 384, 408, 410, 455, 496, 557, 587, 600, 618, 635, 845, 851, 872, 895, 920, 927, 939, 948, 1056], "ζ = 1/4*": [37, 43, 48, 54, 58, 59, 63, 70, 89, 93, 98, 108, 132, 142, 163, 182, 212, 227, 252, 261, 281, 291, 313, 325, 343, 362, 369, 390, 397, 470, 509, 551, 582, 607, 626, 643, 844, 851, 878, 897, 920, 927, 932, 945, 1055], "ζ = 1/2": [32, 40, 44, 55, 58, 60, 65, 72, 90, 92, 95, 128, 130, 155, 174, 205, 209, 227, 251, 261, 280, 280, 306, 314, 344, 349, 362, 384, 397, 474, 510, 564, 581, 614, 627, 647, 844, 848, 890, 901, 919, 927, 931, 935, 1053]}, "(0, ζ, 0)": {"ζ = 0": [0, 0, 0, 43, 53, 57, 66, 72, 80, 90, 103, 115, 120, 131, 169, 180, 208, 229, 255, 262, 290, 298, 317, 324, 344, 353, 384, 405, 410, 455, 480, 557, 587, 600, 614, 635, 845, 849, 851, 909, 920, 926, 939, 945, 1074], "ζ = 1/4*": [16, 24, 37, 46, 50, 55, 67, 74, 83, 86, 102, 108, 117, 144, 169, 179, 202, 229, 245, 265, 295, 296, 317, 319, 343, 370, 381, 403, 417, 454, 470, 553, 590, 603, 611, 636, 845, 850, 851, 911, 917, 925, 933, 949, 1076], "ζ = 1/2": [26, 33, 36, 43, 46, 52, 69, 80, 81, 85, 91, 112, 130, 153, 171, 179, 185, 218, 251, 268, 291, 297, 319, 322, 341, 374, 377, 407, 433, 443, 460, 549, 596, 602, 609, 637, 845, 850, 851, 911, 922, 924, 924, 952, 1077]}, "(0, 0, ζ)": {"ζ = 0": [0, 0, 0, 43, 53, 57, 64, 70, 90, 90, 103, 116, 120, 131, 169, 180, 208, 232, 255, 259, 290, 298, 317, 319, 346, 353, 376, 386, 410, 455, 478, 562, 587, 600, 635, 637, 845, 850, 851, 884, 920, 928, 939, 969, 1052], "ζ = 1/4*": [19, 27, 33, 48, 52, 55, 64, 67, 81, 93, 102, 114, 120, 130, 168, 179, 209, 234, 252, 260, 288, 298, 318, 319, 346, 352, 377, 386, 410, 455, 479, 562, 587, 600, 636, 637, 845, 850, 851, 883, 920, 925, 946, 966, 1051], "ζ = 1/2": [31, 45, 47, 51, 52, 58, 60, 64, 68, 92, 101, 114, 120, 130, 167, 177, 209, 237, 248, 260, 288, 297, 318, 319, 346, 352, 379, 386, 410, 455, 479, 562, 588, 600, 636, 636, 845, 850, 851, 883, 920, 923, 958, 958, 1051]}}, "density_of_states": {"bin_width_cm-1": 100, "percent_of_modes": [23, 13, 12, 14, 5, 6, 7, 0, 7, 11, 2]}, "mean_frequency_cm-1": 393, "mean_frequency_by_element_cm-1": {"Cs": 56, "Al": 481, "As": 329, "O": 463}, "debye_temperature_of_the_mean_frequency_K": 754, "widest_gap_cm-1": 178, "branch_groups": [{"branches": 29, "range_cm-1": [0, 433], "kinetic_energy_percent": {"O": 55, "Cs": 21, "As": 15}}, {"branches": 2, "range_cm-1": [439, 519], "kinetic_energy_percent": {"O": 76, "Al": 13, "As": 10}}, {"branches": 5, "range_cm-1": [548, 665], "kinetic_energy_percent": {"Al": 51, "O": 38, "As": 11}}, {"branches": 8, "range_cm-1": [843, 970], "kinetic_energy_percent": {"O": 85, "As": 10}}, {"branches": 1, "range_cm-1": [1049, 1078], "kinetic_energy_percent": {"O": 79, "Al": 20}}], "zero_point_energy_meV_per_atom": 73.1, "vibrational_free_energy_meV_per_atom": {"50 K": 72, "100 K": 69, "200 K": 55, "298 K": 34, "600 K": -65, "1000 K": -250}, "vibrational_entropy_J_per_K_mol_atoms": {"50 K": 3.9, "100 K": 9.0, "200 K": 17.4, "298 K": 24.0, "600 K": 38.3, "1000 K": 50.2}, "isochoric_heat_capacity_J_per_K_mol_atoms": {"50 K": 5.5, "100 K": 9.5, "200 K": 14.8, "298 K": 18.0, "600 K": 22.4, "1000 K": 23.9}, "isochoric_specific_heat_at_298_K_J_per_g_K": 0.441, "mean_on_site_force_constant_N_per_m": {"Cs": 28, "Al": 460, "As": 826, "O": 295}, "rms_displacement_along_one_axis_at_298_K_Å": {"Cs": 0.152, "Al": 0.102, "As": 0.1, "O": 0.14}, "rms_displacement_along_one_axis_at_0_K_Å": {"Cs": 0.05, "Al": 0.048, "As": 0.04, "O": 0.067}, "rms_displacement_by_axis_at_298_K_Å": {"Cs": {"a": 0.143, "b": 0.157, "c": 0.156}, "Al": {"a": 0.094, "b": 0.089, "c": 0.114}, "As": {"a": 0.091, "b": 0.105, "c": 0.103}, "O": {"a": 0.132, "b": 0.142, "c": 0.138}}}, "ground_state": {"method": "r²SCAN", "program": "dft", "energy_above_hull_meV_per_atom": 0, "magnetic_order": "none"}, "notes_on_the_results": {"notes": ["The zone's boundary is listed only where a wave doubles the cell. The softest mode there has 57% of its kinetic energy on Cs, 24% on O and 13% on As. O moves furthest."]}, "run_times": {"this_property": ["r²SCAN single point, 49 runs (15 atoms, 64 k-points): 19 to 29 s each on 4 vCPUs (AMD EPYC), summing to 20 min.", "r²SCAN single point, 172 runs (30 atoms, 32 k-points): 10 to 21 s each on 16 vCPUs (AMD EPYC), summing to 44 min.", "r²SCAN DFPT permittivity and Born charges with their ground state (15 atoms, 45 k-points, further k-points of its own for the field's response): 12 s on 16 vCPUs (AMD EPYC).", "phonopy, phonon spectrum and thermal properties from given force constants (15 atoms): 7 s on 4 vCPUs (AMD EPYC).", "phonopy, phonon density of states from given force constants (15 atoms): 4 s on 4 vCPUs (AMD EPYC).", "phonopy, phonon dispersion from given force constants (15 atoms): 2 s on 4 vCPUs (AMD EPYC).", "Together these used 13 vCPU-hours."]}}